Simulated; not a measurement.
{"film": "amorphous In–Sn oxide (In:Sn = 9:1)", "defect": "one H in an oxygen vacancy", "series": "Single H atoms in oxygen vacancies in amorphous In–Sn oxide (In:Sn = 9:1), from site to site", "method": "Plane-wave PAW DFT in our DFT code, at the one k-point (¼, ¼, ¼) and at the film's own fixed lattice. r²SCAN found the structures, with the middle of a smooth cutoff at 330 eV in the searches and then at 540 eV. HSE06, DD-PBE0 and HISS are single points at those structures, at 510 eV. DD-PBE0 has 1/ε∞ = 0.242 of exact exchange, by the film's calculated ε∞, and HISS is a double range-separated hybrid. An even number of electrons was relaxed without spin, and then tested for a lower magnetic state in r²SCAN, but in the hybrids only at saddles with a narrow gap. \"HSE06, relaxed\" is no single point, but has each structure converged again in HSE06. At each charge DFT relaxed starting structures about the site, and for a full shell that stayed there a learned potential proposed more. The lowest form at the site was taken, which needn't be the lowest in the cell. Where hops were searched, it then settled, step by step, into any lower minimum that it reaches with its electrons kept, either over less than 0.2 eV or, if that minimum is no hop away, by a way no higher than its lowest hop. Values are for the settled form unless they say otherwise. Only forms with the H on metal were searched, and a hydroxyl beside trapped electrons may lie lower, as one did by 1.1 eV in r²SCAN in a cell of amorphous SnO₂. Further electrons count as the defect's if a metal within 4.2 Å of the H has a good share of them, so their trap may be a new bond beside it. Some starts at −1 moved metals, an O or the H by 1 to 3 Å to make room for one, and how fast such a form arises is unknown. The learned potential followed up only the first round of those starts, and only where that gave a new or lower form. A formation energy has the Fermi level at the conduction edge, counts O from ½O₂ and H from ½H₂ at rest, and has Kumagai and Oba's correction for a charge's images. A level (q/q′) is the Fermi level at which those charges tie. Levels are counted from the same method's conduction edge in the perfect cell, with its atoms at rest, so a negative one is in the gap and a positive one in the band. That edge is at Γ, from a 2×2×2 mesh. Electrons that spread over more than a quarter of the atoms are the band's, and give no value. Atoms' shares and charges, lengths and harmonic wavenumbers are r²SCAN's. A free energy adds the ideal gas and three modes for each atom that comes or goes, and no other change in the film's vibrations or edges. To see whether the glass itself had relaxed, each full shell's form was undone, with any missing O put back in the best of up to 25 holes. A form one hop away wasn't, and may include such a gain. It's the end of one of the lowest few hops, and others may end lower. A metal counts as bonded to O and to H within 2.65 and 2.45 Å for In and 2.6 and 2.35 Å for Sn. A bond to O is broken or made if it passes that by 0.15 Å on both sides. Coordinates are in Å from the O, the vacant site, the H or the middle of two H.", "film's_making": "The film is modelled by 6 cubic and periodic cells of 153 atoms, with no surface and no hydrogen of their own. They're fully oxidised (In at +3, Sn at +4), so no cation dopes them, and they have no carriers. A learned potential cooled each from a melt, at 30 K/ps from 1,900 to 700 K, at no pressure. Its cations began mixed at random, and cells so small can't show whether they would separate. 6 more of this film's cells were dropped for beginning to crystallise. r²SCAN relaxed the cells to zero pressure, though a cube keeps a shear stress, mostly of 1 to 2 GPa, and aged them: it put a vacancy (neutral, and +2) or a proton at each O, or a hydride beside each metal atom, relaxed, undid that and relaxed again, and kept forms that were over 0.04 eV lower with no O–O or metal–metal bond. A wider search can still find lower ones. A sputtered or ALD film isn't made so, and its structure may differ.", "known_errors": "A random sample of defects was repeated, across some tens of amorphous oxides of In or Sn with various other cations. At the same structures, 34 r²SCAN levels differed in VASP by 0.03 eV, and 70 formation energies by 0.05 (root mean squares; 2 and 4% of the gap). From each method's conduction edge, 136 levels lay on average 0.53 eV higher in r²SCAN than in the RPA with G₀W₀'s edge, and 0.38 higher in HSE06 (20 and 14% of G₀W₀'s gap). DD-PBE0's and HISS's differed from the RPA's by 2 and 4% of it (root mean squares), though their gaps are 19 and 23% wider. None of those was a one-electron level, or that of a hydroxyl's own search. The following tests are of the same methods in amorphous In–Ga–Zn oxides, and not in this film. At 34 sites r²SCAN's search was repeated with twice the effort and another seed. Of their 60 forms, 49 kept their energy within 0.05 eV. Seven came out lower, by up to 0.4 eV (about 30% of r²SCAN's gap), and four higher, by up to 0.75. Forms in five compositions were relaxed again in cells eight times as large, in r²SCAN at the lower cutoff and with no new search. Some bare vacancies then gave their electrons to the band, and fell by 0.4 to 1.5 eV (30% of r²SCAN's gap or more), so the small cell can hold forms that a film wouldn't. They were all three neutral ones whose filled level lay within 0.3 eV of the conduction edge, three of 13 from there to 0.7, and seven of nine at +1 within 0.6, but none of 13 deeper forms. With electrons kept at the defect, 39 levels moved by 0.05 eV (root mean square; 4% of that gap), and 81 formation energies by 0.06, but 20 others, in which more than five atoms move over 0.5 Å, by 0.18 (15%). Those tests were made before starts that rearrange the film were added at −1. With about twice the starts, that form's energy then stayed within 0.05 eV at 11 of 16 sites, fell at two, by up to 0.7 eV (about half of r²SCAN's gap), and rose at three, by up to 0.5. In cells eight times as large, 20 forms with two electrons trapped beside one H were relaxed again too. Five of the nine whose filled level lay over r²SCAN's conduction edge or within 0.3 eV of it gave them to the band, but none of 11 deeper ones. With their electrons kept, their levels moved by 0.05 eV (root mean square; 3% of r²SCAN's gap).", "lab_check": "Nothing that this method gives for defects in this film has been checked against measurements. Against six measured amorphous oxides with Sn or Mg, HSE06's gaps were on average 31% too narrow, and HISS's and DD-PBE0's 12 and 15% off (root mean squares). What follows is of the same method in oxides of In, Ga and Zn alone. We found no measured thermodynamic level or formation energy of this defect in an amorphous film, so those and their trends with composition are unchecked. In crystalline ZnO, r²SCAN makes H on an O site a shallow donor, as is observed. Five of hydrogen's harmonic wavenumbers in crystalline ZnO and In₂O₃ were 5.3% from measured ones in r²SCAN (root mean square, with the stretches' anharmonicity taken out), which just misses our bar of 5%. This defect's two were 8% low and 5% high. HSE06's gap of amorphous InGaZnO₄ is 21% under measured ones, and DD-PBE0's and HISS's are 8 to 9% over.", "cell": {"atoms": "In54 Sn6 O93", "side_Å": 12.59, "film's_density_g/cm³": 6.94}, "site": "cell 2, site 109 (In3Sn), an O that was chosen at random, apart from its cell's others", "that_O_in_the_perfect_film": {"its_metals_(and_how_many_O_each_has)": "Sn at 2.10 Å (6 O), In at 2.19 Å (6 O), In at 2.32 Å (6 O), In at 2.33 Å (5 O)", "electron's_potential_energy_over_the_mean_at_O_eV": -0.18, "atoms_within_3.5_Å_xyz": "O 0.00 0.00 0.00; Sn 0.73 -0.01 -1.97; In -1.52 1.56 -0.18; In 1.51 1.59 0.77; In -1.12 -1.99 0.48; O -1.02 1.03 -2.27; O 1.93 1.45 -1.30; O -2.41 -1.24 -0.98; O 0.82 -2.66 0.86; O -1.19 1.29 2.43; O 2.84 -0.06 1.06; O -0.21 3.10 0.50; O -0.22 -1.65 -2.74; O 2.30 -1.35 -1.93; In 2.68 -2.01 0.15; O -1.90 -1.58 2.41"}, "cell's_gap_eV": {"r²SCAN": 0.86, "HSE06": 1.76, "DD-PBE0": 2.37, "HISS": 2.68}, "calculated_static_permittivity_in_the_correction": 17.5, "those_methods_agree_on_it": true, "formation_energy_of_this_site's_vacancy_with_no_H,_before_any_settling_elsewhere,_by_charge_eV": {"+2": {"r²SCAN": 2.08, "HSE06": 2.14, "DD-PBE0": 2.68, "HISS": 3.31, "HSE06, relaxed": 2.24}, "0": {"r²SCAN": 4.15, "HSE06": 4.17, "DD-PBE0": 4.16, "HISS": 4.94}}, "notes": ["At charge −1, in r²SCAN, the highest filled level lies over the conduction edge or within 0.3 eV of it, so in a larger cell the band may take its electrons."], "note_on_the_runs": "A run of rough relaxations has up to four, with the time of all and the steps of the longest.", "run_times": ["rough r²SCAN relaxations of a search, in our DFT code, 45 runs (153 atoms): 74 to 4,339 s each on 4 vCPUs (AMD EPYC, Intel Xeon).", "relaxations with a learned potential, and not DFT, 2 runs (153 atoms): 7 to 8 s each on one shared H100.", "r²SCAN relaxation and single point, in our DFT code, 3 runs (153 atoms): 169 to 441 s each on 8 vCPUs (AMD EPYC, Intel Xeon).", "single points in HSE06, DD-PBE0, HISS, with the search for lower states, in our DFT code, 3 runs (153 atoms): 36 to 57 s each on one H100.", "HSE06 relaxation and single point, in our DFT code, 3 runs (153 atoms): 21 to 26 s each on one H100.", "r²SCAN force constants by finite differences, in our DFT code, 3 runs (153 atoms): 225 to 336 s each on 8 vCPUs (AMD EPYC, Intel Xeon).", "the molecule O₂ in each method, in our DFT code (2 atoms): 290 s on 8 vCPUs (AMD EPYC).", "the molecule H₂ in each method, in our DFT code (2 atoms): 97 s on 8 vCPUs (AMD EPYC).", "single points in r²SCAN, HSE06, DD-PBE0, HISS, with the search for lower states, in our DFT code (153 atoms): 121 s on one H100.", "single points in HSE06, with the search for lower states, in our DFT code (153 atoms): 32 s on one H100."]}